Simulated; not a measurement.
{"formula": "CoRhAs", "space_group": "Pnma", "property": "optical response and colour of a metal", "method": {"name": "r²SCAN", "program": "dft", "known_error": "In our tests on 21 metals, its reflectance near 633 nm missed the measured one by 4 percentage points in the median, but by 19 to 28 in copper, TiN and AuAl₂, and in an earlier test by 38 in VN."}, "notes": ["The spectrum is that of independent particles, without local fields or spin–orbit coupling. The free electrons' damping isn't calculated, but taken as 0.1 eV. The transitions between bands are smeared by 0.1 eV, and their lifetimes, which would smooth peaks and dips, are left out.", "A reflectance is a flat surface's at normal incidence, and the colour is that of its mirror reflection in daylight. They and ε are means over polarisations. The film is free-standing and has that mean ε, and the sunlight is AM1.5G. The sphere is far smaller than the wavelength, and a value for a range is a mean over photon energy.", "These are the figures of the magnetic order that is given, and can change much with that order. The plasma energy and colour can be far off if the moments are false.", "The lowest plasmon is taken as the first energy at which ε₁ rises through zero with an ε₂ under 2, or under 5 if that zero is sharp. The strongest peak of energy loss can lie far higher. Over 8 eV ε₁ often grazes zero, so the plasmon can be many eV wide, and another zero could have counted. Its energy hasn't been tested against measurement.", "The remaining notes are on the crystal's structure and ground state.", "A real form can lie above another if it is made at high pressure or temperature. DFT can also misrank two forms, as r²SCAN puts rutile above anatase, and hcp Co above bcc.", "r²SCAN puts the magnetic metals Cr, Fe and Co too low in energy beside many of their compounds, so one that has been made can seem unstable, most of all where that element is among its competing phases.", "r²SCAN can give a metal moments that are too large, or that the real one lacks, and can choose the wrong order."], "caution": "The crystal's structure or ground state is in some doubt; see the notes after the results.", "values": {"unscreened_plasma_energy_of_free_electrons_eV": 2.76, "least_unscreened_plasma_energy_over_polarisations_eV": 2.61, "polarisation_of_plasmon_and_onset": "none, as they are those of the mean ε", "lowest_plasmon_eV": 22.83, "interband_onset_eV": null, "reflectance_percent": {"450 nm": 49, "550 nm": 48, "633 nm": 50, "650 nm": 51}, "permittivity_at_633_nm": {"ε1": 5.2, "ε2": 20}, "interband_ε2": {"0.5 eV": 40, "0.75 eV": 34, "1 eV": 30, "1.25 eV": 23, "1.5 eV": 22, "2 eV": 19, "3 eV": 15, "5 eV": 8.9}, "colour_CIELAB": {"L*": 75, "a*": 1, "b*": 0, "C*": 1}, "sunlight_absorbed_by_an_opaque_piece_percent": 48, "daylight_through_a_10_nm_film_percent": 23, "width_of_hyperbolic_range_eV": 0.0, "absorption_of_a_small_sphere_in_water_um2_per_um3": {"400 to 700 nm": 12, "700 to 1350 nm": 5.0}, "mean_interband_ε2_from_800_to_2500_nm": 29}, "structure": {"cell": {"a": 5.992, "b": 3.74, "c": 6.924}, "sites": [["Co", "4c", 0.1396, 0.25, 0.0605], ["Rh", "4c", 0.036, 0.25, 0.6674], ["As", "4c", 0.2634, 0.25, 0.3731]], "relaxed_in": "r²SCAN", "starting_structure": "a measured one from the Crystallography Open Database"}, "ground_state": {"method": "r²SCAN", "program": "dft", "energy_above_hull_meV_per_atom": 115, "magnetic_order": "ferromagnetic"}, "notes_on_the_results": {"notes": ["The DFT code found the electrons' ground state again for the spectrum, with its own PAW datasets, at the structure that an earlier build had relaxed. The spectrum's ε₁ includes, at each photon energy, the part from the empty bands above those that are summed, and from the atoms' cores where their datasets allow that.", "The free electrons' plasma energy is 2.76 eV (2.6 along a, 2.8 along b and 2.8 along c). The mean ε₁ first rises through zero at 0.61 eV, but with an ε₂ of 38 that is too damped to count as a plasmon. The lowest zero that is sharp, or has little loss, is the plasmon at 22.83 eV.", "The mean ε₂ of the transitions between bands is already over 1 at 0.3 eV, the lowest energy that is looked at, so no onset is given. A clear window, in which it stays under 1 just above the plasmon, is looked for only where the plasmon lies under 5 eV.", "At 633 nm, depending on the polarisation, it reflects 53% along a, 47% along b and 49% along c, a contrast of 6 points.", "The absorption of a small sphere of it in water has no strong, clear peak between 0.5 and 5 eV, but rises to 47 μm² per μm³ by 5 eV. The sphere's plasmon needs ε₁ near −3.5 and a small ε₂.", "From 4.22 eV to 5.18 eV, ε₁ is negative for one polarisation and positive for another, and that is the widest of several such stretches. But to count as hyperbolic it has to be larger in size than ε₂ in both, and no such range is 0.05 eV wide. Within that stretch it comes nearest at 4.40 eV, where ε is −0.11 + 9.1i along a, −0.77 + 10i along b and 2.7 + 9.6i along c.", "The remaining notes are on the crystal's structure and ground state.", "Another structure of this formula, one built by analogy with a form of NiRhAs, in space group P4/nmm, lies 6 meV per atom below the crystal."]}, "run_times": {"this_property": ["r²SCAN single point with independent-particle optics (12 atoms, 768 k-points, 92 empty bands, k·p interpolation between 384 of the k-points, spin-polarised): 13 min on 16 vCPUs (Intel Xeon)."]}}